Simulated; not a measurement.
{"formula": "Ca3Cu6P5", "space_group": "Pmmn", "property": "plasma frequency and Fermi velocity", "method": {"name": "r²SCAN", "program": "The DFT code and BoltzTraP2 26.3.1", "known_error": "In our tests on 28 metals, its plasma frequencies missed the measured ones by 13% in the median and were mostly too high, most of all in the magnets Fe and FeSn, at 1.7 and 2.6 times the measured."}, "notes": ["BoltzTraP2 interpolated the bands from 565 irreducible k-points. The sums over the Fermi surface are at 300 K, without spin–orbit coupling. The plasma frequency is Drude's, unscreened. All electrons are taken to have one mean free path λ, which isn't calculated. Correlations that make electrons heavier are left out."], "values": {"plasma_frequency_eV": 2.95, "rms_fermi_velocity_1e5_m_per_s": 4.18, "resistivity_times_mean_free_path_1e-16_ohm_m2": 25.5, "lowest_plasma_frequency_eV": 1.76, "highest_plasma_frequency_eV": 3.69, "resistivity_times_mean_free_path_along_best_axis_1e-16_ohm_m2": 16.6, "resistivity_times_mean_free_path_along_worst_axis_1e-16_ohm_m2": 54.6}, "structure": {"origin_choice": 2, "cell": {"a": 3.827, "b": 11.735, "c": 9.919}, "sites": [["Ca", "2a", 0.25, 0.25, 0.2481], ["Ca", "4e", 0.25, 0.5921, 0.2486], ["Cu", "2b", 0.25, 0.75, 0.4962], ["Cu", "2b", 0.25, 0.75, 0.9872], ["Cu", "4e", 0.25, 0.0812, 0.006], ["Cu", "4e", 0.25, 0.5654, 0.6159], ["P", "2a", 0.25, 0.25, 0.8765], ["P", "4e", 0.25, 0.1201, 0.5122], ["P", "4e", 0.25, 0.5792, 0.8522]], "relaxed_in": "r²SCAN", "starting_structure": "a calculated one from the Alexandria database"}, "ground_state": {"method": "r²SCAN", "program": "dft", "energy_above_hull_meV_per_atom": 36, "magnetic_order": "none"}, "notes_on_the_results": {"notes": ["The plasma frequency is 3.69 eV along a, 3.08 along b and 1.76 along c, with a root mean square of 2.95. On their own k-mesh, these sums have 0.30 states per eV and atom at the Fermi level.", "The resistivity times λ is 16.6 × 10⁻¹⁶ Ω m² along a, 25.7 along b and 54.6 along c, with a harmonic mean of 25.5."]}, "run_times": {"this_property": ["r²SCAN single point with band energies, 8 runs (28 atoms, 108 k-points): from 48 s (bands at 40 k-points) to 3.8 min (bands at 320 k-points) on 16 vCPUs, summing to 13 min.", "BoltzTraP2, band interpolation and Boltzmann transport, 4 runs (28 atoms): from 3 s (10 bands, 40 irreducible k-points) to 5 s (12 bands, 224 irreducible k-points) on 4 vCPUs (AMD EPYC), summing to 15 s.", "Together these used 3.6 vCPU-hours."]}}